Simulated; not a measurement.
{"formula": "La4Fe3IrSi4", "space_group": "P-4m2", "property": "plasma frequency and Fermi velocity", "method": {"name": "r²SCAN", "program": "The DFT code and BoltzTraP2 26.3.1", "known_error": "In our tests on 28 metals, its plasma frequencies missed the measured ones by 13% in the median and were mostly too high, most of all in the magnets Fe and FeSn, at 1.7 and 2.6 times the measured."}, "notes": ["BoltzTraP2 interpolated the bands from 1325 irreducible k-points. The sums over the Fermi surface are at 300 K, without spin–orbit coupling, averaged over magnetic domains. The plasma frequency is Drude's, unscreened. All electrons are taken to have one mean free path λ, which isn't calculated. Correlations that make electrons heavier are left out.", "These are the figures of the magnetic order that is given, and can change much with that order.", "The remaining notes are on the crystal's structure and ground state.", "r²SCAN puts the magnetic metals Cr, Fe and Co too low in energy beside many of their compounds, so one that has been made can seem unstable, most of all where that element is among its competing phases.", "r²SCAN can give a metal moments that are too large, or that the real one lacks, and can choose the wrong order."], "caution": "The crystal's structure or ground state is in some doubt; see the notes after the results.", "values": {"plasma_frequency_eV": 1.81, "rms_fermi_velocity_1e5_m_per_s": 1.9, "resistivity_times_mean_free_path_1e-16_ohm_m2": 31.8, "lowest_plasma_frequency_eV": 1.7, "highest_plasma_frequency_eV": 2.03, "resistivity_times_mean_free_path_along_best_axis_1e-16_ohm_m2": 26.3, "resistivity_times_mean_free_path_along_worst_axis_1e-16_ohm_m2": 35.5}, "structure": {"cell": {"a": 4.135, "c": 14.541}, "sites": [["La", "2g", 0, 0.5, 0.1571], ["La", "2g", 0, 0.5, 0.6578], ["Fe", "1a", 0, 0, 0], ["Fe", "1b", 0.5, 0.5, 0], ["Fe", "1c", 0.5, 0.5, 0.5], ["Ir", "1d", 0, 0, 0.5], ["Si", "2g", 0, 0.5, 0.417], ["Si", "2g", 0, 0.5, 0.9146]], "relaxed_in": "r²SCAN", "starting_structure": "a calculated one, made by putting other elements into a structure from the Materials Project or the Crystallography Open Database and relaxing it with the learned potential PET-OMat"}, "ground_state": {"method": "r²SCAN", "program": "dft", "energy_above_hull_meV_per_atom": 76, "magnetic_order": "antiferromagnetic"}, "notes_on_the_results": {"notes": ["The plasma frequency is 1.70 eV in the ab plane and 2.03 along c, with a root mean square of 1.81. On their own k-mesh, these sums have 0.72 states per eV and atom at the Fermi level.", "The resistivity times λ is 35.5 × 10⁻¹⁶ Ω m² in the ab plane and 26.3 along c, with a harmonic mean of 31.8.", "The remaining notes are on the crystal's structure and ground state.", "In its magnetic order, a distortion strains the crystal by up to 0.5%, which is averaged out in the structure that is given."]}, "run_times": {"this_property": ["r²SCAN single point with band energies, 13 runs (24 atoms, 196 k-points, spin-polarised): from 2.0 min (bands at 40 k-points) to 7.6 min (bands at 320 k-points) on 16 vCPUs (AMD EPYC), summing to 63 min.", "BoltzTraP2, band interpolation and Boltzmann transport, 5 runs (24 atoms): from 4 s (20 bands, 40 irreducible k-points) to 13 s (22 bands, 1,325 irreducible k-points) on 4 vCPUs, summing to 33 s.", "Together these used 17 vCPU-hours."]}}